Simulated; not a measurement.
{"series": "infrared bands: on several surfaces: a surface X displaces CO from Ru(dmbd)(CO)₃", "what_changes": "the surface", "about": "These values are gathered from the members' own records, and the series may have further members that aren't given here. A pair of members is compared in the methods that have both. The methods disagree on it if two put it in opposite orders, each by more than any stated margin, and it's otherwise too close to tell if one is within that margin. Signs are counted likewise. A percentage is null where the mean size is within the margin. Agreement between methods doesn't show that they're right.", "quantities": [{"quantity": "the harmonic wavenumber of the mean C–H stretch of CH₂ on C and M, after the step, in cm⁻¹", "methods_and_checks": ["Plane-wave PAW DFT on slabs in VASP 6.6.1, with each method's force constants at its own minimum, for the atoms around the named group alone. In the quantity's name, M stands for an added group's central atom, A for one of the face's own atoms other than C, N, O or a chalcogen, and Hal for a halogen. A mean is over r²SCAN+rVV10's modes of that motion, by our code's assignment, whatever their phase or intensity, so neither it nor a highest mode need be where a member's band peaks. The other methods' modes are matched to those. Anharmonicity, which these values lack, lowers a stretch of H by about 4%, or more if it's hydrogen-bonded. Against 27 measured bands of groups on oxides and nitrides, mostly as powders or films, r²SCAN+rVV10's wavenumbers (with anharmonicity for stretches of H, and otherwise harmonic) are a median 1.5% off, or 27 cm⁻¹, with 11 too high. 25 are within 6%, and the worst is 9% off. Of 24 differences of 20 cm⁻¹ or more between like bands, 19 have the right sign, and their median error is 60%. 2 more measured bands couldn't be matched with a calculated one. 1 hadn't finished, and couldn't turn the verdict. That missed our marks, which were a median of 2.5%, nine in ten within 6%, four signs in five, and differences to 50%."], "members": [{"member": "hydroxylated α-Al₂O₃(0001), with 15.3 bridging OH per nm²", "note": "Here it's the mean C–H stretch of CH₂ on C and Ru.", "r²SCAN+rVV10": 3110.0, "rev-vdW-DF2": 3029.0, "PBEsol": 3040.0}, {"member": "β-Si₃N₄(0001) with 6.0 NH₂ and 6.0 NH per nm²", "note": "Here it's the mean C–H stretch of CH₂ on C and Ru.", "r²SCAN+rVV10": 3131.0, "rev-vdW-DF2": 3052.0, "PBEsol": 3055.0}], "agreement": {"margin": 10.0, "all methods": {"on_each_member's_sign": {"agree": 2, "disagree": 0}, "on_each_pair's_order": {"agree": 1, "disagree": 0}}, "rev-vdW-DF2 against r²SCAN+rVV10": {"on_each_member's_sign": {"agree": 2, "disagree": 0}, "on_each_pair's_order": {"agree": 1, "disagree": 0}, "mean_difference": -80.0, "mean_absolute_difference_as_percent_of_the_mean_size": 2.6, "mean_absolute_difference_in_changes_between_members_as_percent_of_their_mean_size": 9.5}, "PBEsol against r²SCAN+rVV10": {"on_each_member's_sign": {"agree": 2, "disagree": 0}, "on_each_pair's_order": {"agree": 1, "disagree": 0}, "mean_difference": -73.0, "mean_absolute_difference_as_percent_of_the_mean_size": 2.3, "mean_absolute_difference_in_changes_between_members_as_percent_of_their_mean_size": 28.6}}}, {"quantity": "the harmonic wavenumber of the mean C–H stretch of CH₃ on C, after the step, in cm⁻¹", "methods_and_checks": ["Plane-wave PAW DFT on slabs in VASP 6.6.1, with each method's force constants at its own minimum, for the atoms around the named group alone. In the quantity's name, M stands for an added group's central atom, A for one of the face's own atoms other than C, N, O or a chalcogen, and Hal for a halogen. A mean is over r²SCAN+rVV10's modes of that motion, by our code's assignment, whatever their phase or intensity, so neither it nor a highest mode need be where a member's band peaks. The other methods' modes are matched to those. Anharmonicity, which these values lack, lowers a stretch of H by about 4%, or more if it's hydrogen-bonded. Against 27 measured bands of groups on oxides and nitrides, mostly as powders or films, r²SCAN+rVV10's wavenumbers (with anharmonicity for stretches of H, and otherwise harmonic) are a median 1.5% off, or 27 cm⁻¹, with 11 too high. 25 are within 6%, and the worst is 9% off. Of 24 differences of 20 cm⁻¹ or more between like bands, 19 have the right sign, and their median error is 60%. 2 more measured bands couldn't be matched with a calculated one. 1 hadn't finished, and couldn't turn the verdict. That missed our marks, which were a median of 2.5%, nine in ten within 6%, four signs in five, and differences to 50%."], "members": [{"member": "hydroxylated α-Al₂O₃(0001), with 15.3 bridging OH per nm²", "r²SCAN+rVV10": 3073.0, "rev-vdW-DF2": 2989.0, "PBEsol": 3006.0}, {"member": "β-Si₃N₄(0001) with 6.0 NH₂ and 6.0 NH per nm²", "r²SCAN+rVV10": 3061.0, "rev-vdW-DF2": 2974.0, "PBEsol": 2993.0}], "agreement": {"margin": 10.0, "all methods": {"on_each_member's_sign": {"agree": 2, "disagree": 0}, "on_each_pair's_order": {"agree": 1, "disagree": 0}}, "rev-vdW-DF2 against r²SCAN+rVV10": {"on_each_member's_sign": {"agree": 2, "disagree": 0}, "on_each_pair's_order": {"agree": 1, "disagree": 0}, "mean_difference": -85.5, "mean_absolute_difference_as_percent_of_the_mean_size": 2.8, "mean_absolute_difference_in_changes_between_members_as_percent_of_their_mean_size": 25.0}, "PBEsol against r²SCAN+rVV10": {"on_each_member's_sign": {"agree": 2, "disagree": 0}, "on_each_pair's_order": {"agree": 1, "disagree": 0}, "mean_difference": -67.5, "mean_absolute_difference_as_percent_of_the_mean_size": 2.2, "mean_absolute_difference_in_changes_between_members_as_percent_of_their_mean_size": 8.3}}}, {"quantity": "the harmonic wavenumber of the highest heavy-atom stretch of CO on M, after the step, in cm⁻¹", "methods_and_checks": ["Plane-wave PAW DFT on slabs in VASP 6.6.1, with each method's force constants at its own minimum, for the atoms around the named group alone. In the quantity's name, M stands for an added group's central atom, A for one of the face's own atoms other than C, N, O or a chalcogen, and Hal for a halogen. A mean is over r²SCAN+rVV10's modes of that motion, by our code's assignment, whatever their phase or intensity, so neither it nor a highest mode need be where a member's band peaks. The other methods' modes are matched to those. Anharmonicity, which these values lack, lowers a stretch of H by about 4%, or more if it's hydrogen-bonded. Against 27 measured bands of groups on oxides and nitrides, mostly as powders or films, r²SCAN+rVV10's wavenumbers (with anharmonicity for stretches of H, and otherwise harmonic) are a median 1.5% off, or 27 cm⁻¹, with 11 too high. 25 are within 6%, and the worst is 9% off. Of 24 differences of 20 cm⁻¹ or more between like bands, 19 have the right sign, and their median error is 60%. 2 more measured bands couldn't be matched with a calculated one. 1 hadn't finished, and couldn't turn the verdict. That missed our marks, which were a median of 2.5%, nine in ten within 6%, four signs in five, and differences to 50%."], "members": [{"member": "hydroxylated α-Al₂O₃(0001), with 15.3 bridging OH per nm²", "note": "Here it's the highest heavy-atom stretch of CO on Ru.", "r²SCAN+rVV10": 2034.0, "rev-vdW-DF2": 1974.0, "PBEsol": 1998.0}, {"member": "β-Si₃N₄(0001) with 6.0 NH₂ and 6.0 NH per nm²", "note": "Here it's the highest heavy-atom stretch of CO on Ru.", "r²SCAN+rVV10": 2013.0, "rev-vdW-DF2": 1953.0, "PBEsol": 1973.0}], "agreement": {"margin": 10.0, "all methods": {"on_each_member's_sign": {"agree": 2, "disagree": 0}, "on_each_pair's_order": {"agree": 1, "disagree": 0}}, "rev-vdW-DF2 against r²SCAN+rVV10": {"on_each_member's_sign": {"agree": 2, "disagree": 0}, "on_each_pair's_order": {"agree": 1, "disagree": 0}, "mean_difference": -60.0, "mean_absolute_difference_as_percent_of_the_mean_size": 3.0, "mean_absolute_difference_in_changes_between_members_as_percent_of_their_mean_size": 0.0}, "PBEsol against r²SCAN+rVV10": {"on_each_member's_sign": {"agree": 2, "disagree": 0}, "on_each_pair's_order": {"agree": 1, "disagree": 0}, "mean_difference": -38.0, "mean_absolute_difference_as_percent_of_the_mean_size": 1.9, "mean_absolute_difference_in_changes_between_members_as_percent_of_their_mean_size": 19.0}}}, {"quantity": "the harmonic wavenumber of the mean scissor of CH₂ on C and M, after the step, in cm⁻¹", "methods_and_checks": ["Plane-wave PAW DFT on slabs in VASP 6.6.1, with each method's force constants at its own minimum, for the atoms around the named group alone. In the quantity's name, M stands for an added group's central atom, A for one of the face's own atoms other than C, N, O or a chalcogen, and Hal for a halogen. A mean is over r²SCAN+rVV10's modes of that motion, by our code's assignment, whatever their phase or intensity, so neither it nor a highest mode need be where a member's band peaks. The other methods' modes are matched to those. Anharmonicity, which these values lack, lowers a stretch of H by about 4%, or more if it's hydrogen-bonded. Against 27 measured bands of groups on oxides and nitrides, mostly as powders or films, r²SCAN+rVV10's wavenumbers (with anharmonicity for stretches of H, and otherwise harmonic) are a median 1.5% off, or 27 cm⁻¹, with 11 too high. 25 are within 6%, and the worst is 9% off. Of 24 differences of 20 cm⁻¹ or more between like bands, 19 have the right sign, and their median error is 60%. 2 more measured bands couldn't be matched with a calculated one. 1 hadn't finished, and couldn't turn the verdict. That missed our marks, which were a median of 2.5%, nine in ten within 6%, four signs in five, and differences to 50%."], "members": [{"member": "hydroxylated α-Al₂O₃(0001), with 15.3 bridging OH per nm²", "note": "Here it's the mean scissor of CH₂ on C and Ru.", "r²SCAN+rVV10": 1485.0, "rev-vdW-DF2": 1444.0, "PBEsol": 1425.0}, {"member": "β-Si₃N₄(0001) with 6.0 NH₂ and 6.0 NH per nm²", "note": "Here it's the mean scissor of CH₂ on C and Ru.", "r²SCAN+rVV10": 1487.0, "rev-vdW-DF2": 1445.0, "PBEsol": 1428.0}], "agreement": {"margin": 10.0, "all methods": {"on_each_member's_sign": {"agree": 2, "disagree": 0}, "on_each_pair's_order": {"agree": 0, "disagree": 0, "too_close_to_tell": 1}}, "rev-vdW-DF2 against r²SCAN+rVV10": {"on_each_member's_sign": {"agree": 2, "disagree": 0}, "on_each_pair's_order": {"agree": 0, "disagree": 0, "too_close_to_tell": 1}, "mean_difference": -41.5, "mean_absolute_difference_as_percent_of_the_mean_size": 2.8, "mean_absolute_difference_in_changes_between_members_as_percent_of_their_mean_size": null}, "PBEsol against r²SCAN+rVV10": {"on_each_member's_sign": {"agree": 2, "disagree": 0}, "on_each_pair's_order": {"agree": 0, "disagree": 0, "too_close_to_tell": 1}, "mean_difference": -59.5, "mean_absolute_difference_as_percent_of_the_mean_size": 4.0, "mean_absolute_difference_in_changes_between_members_as_percent_of_their_mean_size": null}}}, {"quantity": "the harmonic wavenumber of the mean umbrella of CH₃ on C, after the step, in cm⁻¹", "methods_and_checks": ["Plane-wave PAW DFT on slabs in VASP 6.6.1, with each method's force constants at its own minimum, for the atoms around the named group alone. In the quantity's name, M stands for an added group's central atom, A for one of the face's own atoms other than C, N, O or a chalcogen, and Hal for a halogen. A mean is over r²SCAN+rVV10's modes of that motion, by our code's assignment, whatever their phase or intensity, so neither it nor a highest mode need be where a member's band peaks. The other methods' modes are matched to those. Anharmonicity, which these values lack, lowers a stretch of H by about 4%, or more if it's hydrogen-bonded. Against 27 measured bands of groups on oxides and nitrides, mostly as powders or films, r²SCAN+rVV10's wavenumbers (with anharmonicity for stretches of H, and otherwise harmonic) are a median 1.5% off, or 27 cm⁻¹, with 11 too high. 25 are within 6%, and the worst is 9% off. Of 24 differences of 20 cm⁻¹ or more between like bands, 19 have the right sign, and their median error is 60%. 2 more measured bands couldn't be matched with a calculated one. 1 hadn't finished, and couldn't turn the verdict. That missed our marks, which were a median of 2.5%, nine in ten within 6%, four signs in five, and differences to 50%."], "members": [{"member": "hydroxylated α-Al₂O₃(0001), with 15.3 bridging OH per nm²", "r²SCAN+rVV10": 1393.0, "rev-vdW-DF2": 1359.0, "PBEsol": 1338.0}, {"member": "β-Si₃N₄(0001) with 6.0 NH₂ and 6.0 NH per nm²", "r²SCAN+rVV10": 1390.0, "rev-vdW-DF2": 1355.0, "PBEsol": 1335.0}], "agreement": {"margin": 10.0, "all methods": {"on_each_member's_sign": {"agree": 2, "disagree": 0}, "on_each_pair's_order": {"agree": 0, "disagree": 0, "too_close_to_tell": 1}}, "rev-vdW-DF2 against r²SCAN+rVV10": {"on_each_member's_sign": {"agree": 2, "disagree": 0}, "on_each_pair's_order": {"agree": 0, "disagree": 0, "too_close_to_tell": 1}, "mean_difference": -34.5, "mean_absolute_difference_as_percent_of_the_mean_size": 2.5, "mean_absolute_difference_in_changes_between_members_as_percent_of_their_mean_size": null}, "PBEsol against r²SCAN+rVV10": {"on_each_member's_sign": {"agree": 2, "disagree": 0}, "on_each_pair's_order": {"agree": 0, "disagree": 0, "too_close_to_tell": 1}, "mean_difference": -55.0, "mean_absolute_difference_as_percent_of_the_mean_size": 4.0, "mean_absolute_difference_in_changes_between_members_as_percent_of_their_mean_size": null}}}]}